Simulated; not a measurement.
{"formula": "RbInUCl6", "space_group": "P-31c", "property": "electric field gradients and quadrupole couplings", "method": {"name": "r²SCAN+U (U = 1 eV on uranium)", "program": "dft", "known_error": "In our tests on 74 crystals, none a known magnet or with a U, 83 quadrupole couplings lay typically 10% from the measured ones, but small ones can be far off, and in four salts with nearly degenerate d orbitals Fe's Mössbauer splittings were mostly 1.6 to 3 times too large."}, "notes": ["The gradients are for atoms at rest. Vzz is the tensor's principal value of largest size. A coupling is the size of eQVzz/h, for the isotope's tabulated quadrupole moment Q (Stone, IAEA, INDC(NDS)-0833, 2021).", "Spin–orbit coupling is left out, which can move the gradients at and beside In and U. In our tests it moved some heavy elements' by next to nothing, and Bi's in Bi₂Se₃ by over half.", "The gradients are those of the magnetic state, whose order, uneven filling of the orbitals or slight distortion can give a site a gradient or an asymmetry that the structure's symmetry forbids. Where it makes a site's atoms differ, the largest is given. An NQR line leaves out the hyperfine field of that order, which would split it.", "The remaining notes are on the crystal's structure and ground state.", "The ground state's moments on uranium are the spins alone, without the orbital moments that spin–orbit coupling brings. The real moments on uranium, and their order, may be quite different, or they may vanish.", "In our tests on UO₂, CeO₂ and CeF₃, the gap in r²SCAN+U was about 1 to 3 eV too narrow (against the measured gaps in Chen and Kaltsoyannis, J. Phys. Chem. C 126, 11426, 2022; Lukens et al., Chemical Science, 2023; and Itoh et al., Journal of Luminescence, 2009).", "With spin–orbit coupling a gap in r²SCAN+U is usually too narrow, so it needn't be nearer the real one than the gap without.", "r²SCAN+U can choose the wrong magnetic order, or give one to a crystal that really has none."], "caution": "Some of these results are doubtful; see the notes after them.", "values": {"sites": {"Rb": {"Vzz_1e21_V_per_m2": 1.55, "asymmetry": 0.0, "isotope": "87Rb", "quadrupole_coupling_size_MHz": 5.01, "highest_NQR_line_MHz": 2.5}, "In": {"Vzz_1e21_V_per_m2": 1.91, "asymmetry": 0.0, "isotope": "115In", "quadrupole_coupling_size_MHz": 35.7, "highest_NQR_line_MHz": 5.96}, "U": {"Vzz_1e21_V_per_m2": null}, "Cl": {"Vzz_1e21_V_per_m2": 3.58, "asymmetry": 0.88, "Vzz_axis": "at 13° to its shortest bond (to U)", "isotope": "35Cl", "quadrupole_coupling_size_MHz": 7.08, "highest_NQR_line_MHz": 3.97}}}, "structure": {"cell": {"a": 7.784, "c": 12.698}, "sites": [["Rb", "2b", 0, 0, 0], ["In", "2c", "1/3", "2/3", 0.25], ["U", "2d", "2/3", "1/3", 0.25], ["Cl", "12i", 0.0505, 0.3924, 0.6313]], "relaxed_in": "r²SCAN+U (U = 1 eV on uranium)", "starting_structure": "a calculated one from the Alexandria database"}, "ground_state": {"method": "r²SCAN+U", "program": "dft", "energy_above_hull_meV_per_atom": 73, "magnetic_order": "ferromagnetic", "kind_of_order_is_decided_in_this_method": false}, "notes_on_the_results": {"notes": ["In 10²¹ V/m², Vzz comes out as +12.9 (asymmetry 0.00) at U. That isn't given as a value, since the f shell may be partly filled, and this calculation can't be relied on for which of its orbitals are filled.", "By Löwdin's projections, Cl's p orbital along the axis of Vzz holds 1.75 electrons, and the two across it 1.84 each on average. These counts move charge from anions to cations, so they compare only between sites with like neighbours, and to about 0.03 electron. In our tests an imbalance of under 0.2 electron followed the gradient poorly.", "Where the asymmetry is near 1, Vzz's sign and axis say little.", "The remaining notes are on the crystal's structure and ground state.", "The magnetic order is undecided, since the lowest states are too close to rank with confidence. The spins lie 7.8 Å or more apart and hardly couple, so they would be paramagnetic at all but the lowest temperatures.", "The electrons with a U may settle in several states, and this is the lowest that a search found in this cell."]}, "run_times": {"this_property": ["r²SCAN+U single point with electric field gradients (18 atoms, 75 k-points, spin-polarised): 26 s on 16 vCPUs (Intel Xeon).", "r²SCAN+U single point (18 atoms, 75 k-points, spin-polarised): 42 s on 16 vCPUs (Intel Xeon).", "Together these used 18 vCPU-minutes."]}}